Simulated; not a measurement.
{"material": "amorphous Al₂Zn₂O₅ on monolayer MoS₂", "family": "amorphous insulators on monolayer channels", "design": {"channel": "MoS2", "host": "Zn", "guest": "Al", "share": 0.5, "nitrogen": 0}, "what": "one cell of amorphous Al₂Zn₂O₅", "formula": "Al30Zn30O75", "method": "Quenched from the melt with the learned potential PET-MAD, which also gave the vibrations, and relaxed with its cell in r²SCAN (our DFT code). The gap with vibrations is from one snapshot, so its difference from the gap at rest is noisy. A gap is at Γ. It passes over one filled level for every 20 anions, and up to as many empty ones that are spread over fewer than ten atoms. The optical permittivity is from r²SCAN in VASP.", "check_against_measurements": {"summary": "This method failed its check, against 20 barriers for holes by photoemission on MoS₂ and WS₂ of one or more layers. A change of insulator was 1.31 eV off (root mean square), where 0.5 was allowed and predicting no change gives 1.28. The values were 1.0 eV off, and the worst, one each of TiO₂ and ZnO, 2.5 eV. Three changes of channel on silica were 0.95 eV off, against 0.57. Six conduction edges by internal photoemission were from 0.4 eV too low to 1.4 eV too high. These figures are from before hydrogen was tethered to the anions in the melt. The channel's gap, which the barrier for electrons subtracts, is unchecked, as are the density, the permittivity and the bonds.", "properties": {}}, "caveats": ["By our own rule, a cell is partly crystallised if its cations' strongest Bragg peak is over half a perfect crystal's. Glassy ones have 0.15 to 0.4 of it, and some lie between.", "The hybrid's gaps of these glasses can miss those of real films by about 2 eV either way. Silica's is 9.9 eV against a measured 8.9 (Afanas'ev and Stesmans, 2000)."], "quench_ps": 15.3, "partly_crystallised": false, "density_g_cm3": 3.697, "optical_permittivity_zz": 2.889, "gap_ev": {"r2scan": 2.706, "hse06": 3.927, "dielectric_dependent_pbe0": 5.625, "dielectric_dependent_pbe0_with_vibrations": 5.522}, "cations": {"Al": {"anions_around": 4.133, "median_bond_angstrom": 1.767}, "Zn": {"anions_around": 3.933, "median_bond_angstrom": 1.991}}, "largest_force_left_ev_angstrom": 0.037, "structure_from_learned_potential": {"lattice_angstrom": [[12.2, 0.0, 0.0], [0.0, 12.2, 0.0], [0.0, 0.0, 12.2]], "sites_fractional": [["Al", 0.0606, 0.5891, 0.164], ["Zn", 0.8456, 0.0994, 0.2154], ["Al", 0.6773, 0.331, 0.8044], ["O", 0.3612, 0.6381, 0.5374], ["Al", 0.0679, 0.3794, 0.3656], ["Zn", 0.9092, 0.2293, 0.4558], ["Al", 0.1596, 0.9926, 0.8248], ["Zn", 0.1687, 0.8067, 0.2848], ["O", 0.5713, 0.8981, 0.7194], ["O", 0.1366, 0.4242, 0.7072], ["Zn", 0.4038, 0.9141, 0.7795], ["Zn", 0.887, 0.5716, 0.9675], ["Zn", 0.1555, 0.3306, 0.5714], ["O", 0.3834, 0.4875, 0.3499], ["O", 0.9395, 0.5267, 0.114], ["Al", 0.073, 0.7311, 0.9323], ["Zn", 0.0794, 0.0422, 0.3684], ["O", 0.5796, 0.521, 0.1557], ["Al", 0.3158, 0.7665, 0.5845], ["Al", 0.6378, 0.3917, 0.1976], ["O", 0.4554, 0.0802, 0.2101], ["O", 0.608, 0.3851, 0.3414], ["O", 0.94, 0.4887, 0.8422], ["O", 0.1798, 0.4651, 0.9112], ["O", 0.3008, 0.8708, 0.2295], ["Al", 0.8079, 0.7834, 0.9406], ["Zn", 0.3774, 0.7866, 0.991], ["O", 0.355, 0.8895, 0.5218], ["O", 0.8073, 0.1255, 0.0616], ["O", 0.6987, 0.097, 0.7035], ["Zn", 0.7352, 0.9454, 0.7282], ["Al", 0.6384, 0.5921, 0.8463], ["O", 0.7085, 0.9937, 0.2204], ["Zn", 0.1088, 0.3704, 0.0251], ["O", 0.8218, 0.1874, 0.3399], ["O", 0.5621, 0.2811, 0.1423], ["O", 0.7243, 0.2776, 0.5337], ["Zn", 0.4013, 0.6128, 0.8183], ["Al", 0.2357, 0.5634, 0.0139], ["O", 0.2665, 0.0022, 0.7208], ["O", 0.4237, 0.279, 0.4458], ["O", 0.458, 0.0926, 0.8109], ["Zn", 0.7269, 0.9907, 0.0381], ["Zn", 0.9623, 0.8996, 0.7751], ["O", 0.981, 0.9078, 0.6117], ["Al", 0.2577, 0.3805, 0.7805], ["Al", 0.0878, 0.1893, 0.1966], ["O", 0.7445, 0.8382, 0.0552], ["O", 0.5325, 0.4568, 0.5427], ["Zn", 0.5833, 0.7926, 0.4012], ["Al", 0.2461, 0.1766, 0.9784], ["O", 0.5648, 0.277, 0.7285], ["O", 0.0481, 0.7084, 0.2483], ["O", 0.11, 0.8917, 0.4081], ["Al", 0.4597, 0.0557, 0.9533], ["Al", 0.5758, 0.0247, 0.2691], ["Al", 0.913, 0.3866, 0.1537], ["O", 0.1659, 0.484, 0.1363], ["Al", 0.0641, 0.643, 0.3781], ["Zn", 0.3159, 0.0222, 0.2733], ["Al", 0.4261, 0.8011, 0.2339], ["O", 0.2099, 0.6662, 0.3802], ["Al", 0.0111, 0.0522, 0.6206], ["O", 0.2981, 0.6703, 0.9268], ["O", 0.0173, 0.3141, 0.2432], ["O", 0.583, 0.1105, 0.3855], ["Al", 0.2918, 0.2341, 0.3609], ["O", 0.7637, 0.795, 0.6402], ["O", 0.6807, 0.4707, 0.7901], ["Al", 0.5583, 0.1329, 0.7155], ["O", 0.4114, 0.9213, 0.9376], ["O", 0.4934, 0.0909, 0.5933], ["Al", 0.483, 0.4041, 0.4121], ["Al", 0.6261, 0.7735, 0.6655], ["O", 0.5502, 0.7668, 0.5444], ["Zn", 0.7249, 0.8337, 0.2073], ["Al", 0.0771, 0.5067, 0.8086], ["O", 0.697, 0.7267, 0.3143], ["O", 0.3389, 0.0966, 0.4209], ["O", 0.4621, 0.7272, 0.1138], ["Zn", 0.251, 0.0075, 0.5423], ["O", 0.3729, 0.4699, 0.7608], ["O", 0.358, 0.7634, 0.7271], ["O", 0.3507, 0.2872, 0.2346], ["O", 0.1146, 0.0862, 0.5261], ["Zn", 0.4924, 0.93, 0.5796], ["O", 0.7997, 0.5375, 0.59], ["O", 0.5244, 0.8911, 0.2915], ["O", 0.208, 0.0483, 0.9415], ["O", 0.1614, 0.2304, 0.0796], ["O", 0.3855, 0.1636, 0.0233], ["O", 0.0027, 0.0783, 0.233], ["Zn", 0.5, 0.602, 0.5989], ["Al", 0.3422, 0.6167, 0.3967], ["O", 0.1959, 0.1407, 0.2854], ["O", 0.988, 0.7035, 0.4871], ["Zn", 0.8505, 0.2461, 0.9626], ["Zn", 0.6971, 0.4308, 0.5473], ["Zn", 0.6842, 0.2378, 0.3832], ["O", 0.8051, 0.3018, 0.7385], ["O", 0.775, 0.3746, 0.177], ["O", 0.5764, 0.6557, 0.7294], ["Zn", 0.3066, 0.438, 0.209], ["Zn", 0.8395, 0.4657, 0.7257], ["O", 0.0414, 0.5136, 0.3269], ["O", 0.2555, 0.2598, 0.862], ["O", 0.0917, 0.6483, 0.8127], ["O", 0.5238, 0.5948, 0.931], ["O", 0.3602, 0.5184, 0.0791], ["O", 0.3002, 0.2899, 0.6569], ["Zn", 0.3146, 0.1562, 0.7465], ["O", 0.5908, 0.0601, 0.0031], ["Zn", 0.8486, 0.684, 0.5655], ["Zn", 0.2005, 0.7465, 0.7606], ["O", 0.9376, 0.7328, 0.9675], ["Al", 0.4839, 0.5866, 0.0665], ["Al", 0.4376, 0.2102, 0.1512], ["O", 0.1101, 0.8547, 0.856], ["O", 0.8981, 0.1331, 0.5892], ["Zn", 0.5955, 0.6252, 0.2644], ["O", 0.4479, 0.6936, 0.3295], ["O", 0.9591, 0.324, 0.0314], ["Al", 0.0616, 0.824, 0.5272], ["O", 0.1744, 0.7797, 0.6044], ["Al", 0.7836, 0.1996, 0.6416], ["O", 0.0102, 0.3381, 0.4915], ["Al", 0.4685, 0.144, 0.464], ["Zn", 0.6557, 0.1964, 0.0488], ["O", 0.2017, 0.3373, 0.4067], ["O", 0.0412, 0.0468, 0.7622], ["O", 0.8237, 0.8933, 0.8465], ["O", 0.7028, 0.2865, 0.9336], ["O", 0.7506, 0.6558, 0.9054], ["O", 0.127, 0.6608, 0.046], ["Zn", 0.4481, 0.3669, 0.6617]]}, "structure_after_r2scan": {"lattice_angstrom": [[12.127, 0.214, -0.099], [0.214, 12.117, -0.014], [-0.099, -0.014, 12.142]], "sites_fractional": [["Al", 0.0554, 0.5974, 0.1624], ["Zn", 0.8417, 0.1042, 0.2153], ["Al", 0.6679, 0.3349, 0.8156], ["O", 0.3576, 0.6368, 0.5391], ["Al", 0.0626, 0.3835, 0.3669], ["Zn", 0.8989, 0.2393, 0.4614], ["Al", 0.1629, 0.9918, 0.8277], ["Zn", 0.1698, 0.8098, 0.2864], ["O", 0.5728, 0.8918, 0.7039], ["O", 0.1333, 0.4254, 0.7057], ["Zn", 0.4129, 0.9105, 0.7738], ["Zn", 0.8847, 0.5742, 0.9624], ["Zn", 0.1532, 0.3318, 0.5711], ["O", 0.3768, 0.4865, 0.3515], ["O", 0.9223, 0.5436, 0.1223], ["Al", 0.0689, 0.7345, 0.931], ["Zn", 0.0771, 0.0477, 0.3711], ["O", 0.5922, 0.5236, 0.1566], ["Al", 0.3122, 0.7662, 0.5875], ["Al", 0.6312, 0.3923, 0.2088], ["O", 0.4578, 0.0746, 0.2145], ["O", 0.6057, 0.379, 0.3519], ["O", 0.9385, 0.4876, 0.8403], ["O", 0.1766, 0.4661, 0.9115], ["O", 0.3007, 0.8735, 0.23], ["Al", 0.8027, 0.7864, 0.9367], ["Zn", 0.3739, 0.7869, 0.9874], ["O", 0.3551, 0.8852, 0.5229], ["O", 0.8098, 0.1364, 0.0531], ["O", 0.6985, 0.0917, 0.7042], ["Zn", 0.736, 0.9381, 0.72], ["Al", 0.6338, 0.5926, 0.8458], ["O", 0.714, 0.9989, 0.2191], ["Zn", 0.1017, 0.3727, 0.022], ["O", 0.8166, 0.2005, 0.3376], ["O", 0.5665, 0.2751, 0.1558], ["O", 0.7265, 0.279, 0.5464], ["Zn", 0.3983, 0.6099, 0.8205], ["Al", 0.2342, 0.5645, 0.0144], ["O", 0.2668, 0.9998, 0.7219], ["O", 0.4221, 0.2769, 0.4458], ["O", 0.4575, 0.0906, 0.8106], ["Zn", 0.7367, 0.9974, 0.0339], ["Zn", 0.9624, 0.9071, 0.7778], ["O", 0.979, 0.9159, 0.6136], ["Al", 0.2548, 0.3783, 0.7823], ["Al", 0.0836, 0.1902, 0.1953], ["O", 0.7374, 0.8431, 0.0492], ["O", 0.5268, 0.4537, 0.5475], ["Zn", 0.5935, 0.7297, 0.3721], ["Al", 0.2454, 0.1747, 0.9805], ["O", 0.5637, 0.2735, 0.7349], ["O", 0.0438, 0.7165, 0.2468], ["O", 0.1056, 0.8946, 0.4097], ["Al", 0.4615, 0.0531, 0.9527], ["Al", 0.5806, 0.0157, 0.2733], ["Al", 0.9114, 0.396, 0.1586], ["O", 0.1594, 0.4856, 0.1347], ["Al", 0.0594, 0.6483, 0.3759], ["Zn", 0.314, 0.0235, 0.2718], ["Al", 0.429, 0.7999, 0.2338], ["O", 0.2038, 0.6674, 0.3805], ["Al", 0.0143, 0.058, 0.6241], ["O", 0.289, 0.6723, 0.9238], ["O", 0.0139, 0.318, 0.2427], ["O", 0.5845, 0.0985, 0.3941], ["Al", 0.2896, 0.2352, 0.3605], ["O", 0.7721, 0.7872, 0.6463], ["O", 0.6773, 0.4715, 0.7803], ["Al", 0.5567, 0.1285, 0.7162], ["O", 0.4231, 0.9165, 0.9335], ["O", 0.4901, 0.0849, 0.5949], ["Al", 0.4782, 0.403, 0.4158], ["Al", 0.6329, 0.7649, 0.6548], ["O", 0.5709, 0.7515, 0.5248], ["Zn", 0.7167, 0.8348, 0.2028], ["Al", 0.0743, 0.5099, 0.8061], ["O", 0.7231, 0.7027, 0.2865], ["O", 0.337, 0.0957, 0.4214], ["O", 0.457, 0.7285, 0.1111], ["Zn", 0.2532, 0.009, 0.5443], ["O", 0.3689, 0.4656, 0.7674], ["O", 0.3592, 0.7594, 0.7291], ["O", 0.3477, 0.2851, 0.2337], ["O", 0.1152, 0.0914, 0.5287], ["Zn", 0.5006, 0.9202, 0.5593], ["O", 0.8021, 0.5316, 0.5872], ["O", 0.5447, 0.8753, 0.2823], ["O", 0.2161, 0.0435, 0.9452], ["O", 0.1514, 0.2287, 0.0753], ["O", 0.3867, 0.1631, 0.0261], ["O", 0.9996, 0.0818, 0.2323], ["Zn", 0.5013, 0.6055, 0.5945], ["Al", 0.339, 0.6194, 0.3966], ["O", 0.1934, 0.1432, 0.2852], ["O", 0.9864, 0.7079, 0.4874], ["Zn", 0.8449, 0.2582, 0.9482], ["Zn", 0.6909, 0.4338, 0.5478], ["Zn", 0.6773, 0.2285, 0.3961], ["O", 0.8034, 0.2862, 0.7696], ["O", 0.7757, 0.4117, 0.2039], ["O", 0.5757, 0.6575, 0.7268], ["Zn", 0.3051, 0.4401, 0.2095], ["Zn", 0.8347, 0.4626, 0.7273], ["O", 0.0326, 0.5187, 0.3253], ["O", 0.2502, 0.2571, 0.8629], ["O", 0.0837, 0.6521, 0.8091], ["O", 0.5219, 0.5925, 0.9334], ["O", 0.3608, 0.5218, 0.0827], ["O", 0.299, 0.2883, 0.6579], ["Zn", 0.313, 0.1534, 0.7464], ["O", 0.5951, 0.0659, 0.9971], ["Zn", 0.8543, 0.6766, 0.5658], ["Zn", 0.2023, 0.7425, 0.7663], ["O", 0.9334, 0.7328, 0.9662], ["Al", 0.4882, 0.5877, 0.0747], ["Al", 0.4407, 0.2063, 0.1555], ["O", 0.1093, 0.8569, 0.8594], ["O", 0.8998, 0.1418, 0.5944], ["Zn", 0.7509, 0.5746, 0.2051], ["O", 0.4371, 0.6977, 0.3334], ["O", 0.9461, 0.3416, 0.0301], ["Al", 0.0585, 0.8283, 0.529], ["O", 0.1713, 0.7815, 0.6094], ["Al", 0.7833, 0.1973, 0.6559], ["O", 0.0054, 0.3433, 0.4916], ["Al", 0.4663, 0.14, 0.4662], ["Zn", 0.653, 0.2027, 0.0422], ["O", 0.198, 0.3395, 0.408], ["O", 0.0431, 0.0526, 0.7668], ["O", 0.8236, 0.8987, 0.847], ["O", 0.6901, 0.3224, 0.9542], ["O", 0.7465, 0.6569, 0.9037], ["O", 0.1234, 0.6636, 0.0465], ["Zn", 0.4449, 0.3672, 0.6634]]}, "run_times": ["r²SCAN and HSE06 on the channel in our DFT code, 2 runs (3 to 12 atoms): 8 to 30 s each on 16 vCPUs (AMD EPYC, Intel Xeon).", "melt, quench and vibrations of the glass with PET-MAD, 6 runs (135 atoms): 1,698 to 4,208 s each on 4 vCPUs (AMD EPYC, Intel Xeon).", "r²SCAN relaxation of the glass in our DFT code, 6 runs (135 atoms): 118 to 865 s each on 16 vCPUs (AMD EPYC, Intel Xeon).", "levels of the glass in our DFT code, once with HSE06 and twice with dielectric-dependent PBE0, 6 runs (135 atoms): 339 to 530 s each on 16 vCPUs (AMD EPYC).", "melt and quench of the film with PET-MAD, 16 runs (156 atoms): 2,722 to 3,542 s each on 4 vCPUs (AMD EPYC).", "relaxation of the sheet on the film with PET-MAD and D3, 16 runs (192 atoms): 444 to 958 s each on 4 vCPUs (AMD EPYC).", "r²SCAN+rVV10 relaxation of the stack in our DFT code, 16 runs (192 atoms): 67 to 152 s each on 16 vCPUs (AMD EPYC, Intel Xeon)."]}